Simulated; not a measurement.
{"formula": "Mg2CdZn2Se5", "space_group": "Imm2", "property": "electronic permittivity and Born charges", "method": {"name": "HSE06 perturbation theory, with the ions held, on the structure from r²SCAN+rVV10", "program": "dft", "known_error": "In our tests of HSE06 on 19 crystals without moments, the electronic permittivity was typically 2% from the measured one, and at worst 35% too low."}, "notes": ["Those differ slightly, which adds to the error of any difference between the runs, and can by itself fail a check.", "The indices and the reflectance, at normal incidence, hold well below the gap and above the vibrations, and the polarisability is by Clausius and Mossotti's relation. A single permittivity is a mean over directions, and the single index and the reflectance follow from the mean electronic permittivity. The principal indices are listed lowest first, and the birefringence is their spread.", "Tensors have x along a and y in the plane of a and b, and a Born tensor is that of the atom at its site's listed position, with a row for each direction of the field. An element's sites are numbered in the structure's order.", "The structure's stability wasn't tested in HSE06.", "The remaining notes are on the crystal's structure and ground state.", "The gap in r²SCAN+rVV10 is typically 20 to 30% too narrow, by our tests."], "caution": "Some of these results are doubtful; see the notes after them.", "values": {"electronic_permittivity": 5.26, "refractive_index": 2.29, "principal_refractive_indices": [2.284, 2.293, 2.301], "birefringence": 0.017, "reflectance_below_the_gap": 0.154, "electronic_polarisability_Å3_per_formula_unit": 35.0, "electronic_permittivity_tensor": [[5.29, 0, 0], [0, 5.22, 0], [0, 0, 5.26]], "born_charges_e": [{"site": "Mg", "mean": 1.96, "tensor": [[1.83, 0, 0], [0, 2.05, 0.11], [0, -0.14, 2.0]]}, {"site": "Cd", "mean": 2.1, "tensor": [[2.09, 0, 0], [0, 1.91, 0], [0, 0, 2.31]]}, {"site": "Zn", "mean": 2.04, "tensor": [[2.18, 0, 0], [0, 2.03, -0.1], [0, 0.22, 1.89]]}, {"site": "Se1", "mean": -2.0, "tensor": [[-1.96, 0, 0], [0, -1.99, 0], [0, 0, -2.06]]}, {"site": "Se2", "mean": -2.03, "tensor": [[-2.23, 0, 0], [0, -1.87, -0.06], [0, 0.09, -1.99]]}, {"site": "Se3", "mean": -2.02, "tensor": [[-1.85, 0, 0], [0, -2.18, 0.13], [0, 0.08, -2.02]]}]}, "structure": {"cell": {"a": 4.116, "b": 20.595, "c": 5.891}, "sites": [["Mg", "4d", 0, 0.2003, 0], ["Cd", "2a", 0, 0, 0.0048], ["Zn", "4d", 0, 0.4004, 0.0013], ["Se", "2b", 0, 0.5, 0.2265], ["Se", "4d", 0, 0.1029, 0.2705], ["Se", "4d", 0, 0.3035, 0.2442]], "relaxed_in": "r²SCAN+rVV10", "starting_structure": "a calculated one, made by putting other elements into a structure from the Materials Project or the Crystallography Open Database and relaxing it with the learned potential PET-OMat"}, "ground_state": {"method": "r²SCAN+rVV10", "program": "dft", "energy_above_hull_meV_per_atom": 21, "magnetic_order": "none"}, "notes_on_the_results": {"notes": ["The field's k-mesh was a little too coarse. So HSE06's response is corrected by two thirds of the change that r²SCAN shows from that mesh to a converged one, since HSE06's electronic permittivity changed by about that share in our tests. Uncorrected, the mean electronic permittivity is 5.25."]}, "run_times": {"this_property": ["HSE06 single point (10 atoms, 15 k-points): 9 s on 16 vCPUs (AMD EPYC).", "HSE06 DFPT permittivity and Born charges with their ground state (10 atoms, 15 k-points): 6.2 min on 16 vCPUs (AMD EPYC).", "HSE06 DFPT permittivity and Born charges with their ground state (10 atoms, 100 k-points): 29 min on 32 vCPUs (AMD EPYC).", "r²SCAN DFPT permittivity and Born charges with their ground state (10 atoms, 15 k-points): 95 s on 4 vCPUs (AMD EPYC).", "r²SCAN DFPT permittivity and Born charges with their ground state (10 atoms, 100 k-points): 2.7 min on 16 vCPUs (AMD EPYC).", "r²SCAN DFPT permittivity and Born charges with their ground state (10 atoms, 64 k-points, 432-point k-mesh for the density and further k-points of its own for the field's response): 2.0 min on 4 vCPUs (AMD EPYC 9R45).", "Together these used 18 vCPU-hours."]}}